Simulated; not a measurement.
{"formula": "CsNa2VSe4", "space_group": "I-42m", "property": "electric field gradients and quadrupole couplings", "method": {"name": "r²SCAN+rVV10", "program": "dft", "known_error": "In our tests on 74 crystals, 83 quadrupole couplings of various elements lay typically 10% from the measured ones, and within 25% four times in five, though small ones can be far off."}, "notes": ["The gradients are for atoms at rest. Vzz is the tensor's principal value of largest size. A coupling is the size of eQVzz/h, for the isotope's tabulated quadrupole moment Q (Stone, IAEA, INDC(NDS)-0833, 2021).", "The remaining notes are on the crystal's structure and ground state.", "The gap in r²SCAN+rVV10 is typically 20 to 30% too narrow, by our tests."], "structure": {"cell": {"a": 7.45, "c": 8.94}, "sites": [["Cs", "2a", 0, 0, 0], ["Na", "4d", 0, 0.5, 0.25], ["V", "2b", 0, 0, 0.5], ["Se", "8i", 0.1775, 0.1775, 0.3542]], "relaxed_in": "r²SCAN+rVV10", "starting_structure": "a calculated one from the Alexandria database"}, "values": {"sites": {"Cs": {"Vzz_1e21_V_per_m2": -2.54, "asymmetry": 0.0, "isotope": "133Cs", "quadrupole_coupling_size_MHz": 0.211, "highest_NQR_line_MHz": 0.045}, "Na": {"Vzz_1e21_V_per_m2": 1.24, "asymmetry": 0.0, "Vzz_axis": "along c", "isotope": "23Na", "quadrupole_coupling_size_MHz": 3.11, "highest_NQR_line_MHz": 1.56}, "V": {"Vzz_1e21_V_per_m2": -0.8, "asymmetry": 0.0, "isotope": "51V", "quadrupole_coupling_size_MHz": 1.01, "highest_NQR_line_MHz": 0.216}, "Se": {"Vzz_1e21_V_per_m2": 4.93, "asymmetry": 0.01}}}, "ground_state": {"method": "r²SCAN+rVV10", "program": "dft", "energy_above_hull_meV_per_atom": 40, "magnetic_order": "none"}, "run_times": {"this_property": ["r²SCAN+rVV10 single point with electric field gradients (8 atoms, 192 k-points): 37 s on 4 vCPUs (Intel Xeon)."]}}